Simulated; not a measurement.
{"formula": "MnF5", "space_group": "Pbcm", "property": "Bader charges", "method": {"name": "r²SCAN+U+rVV10 (U = 1.7 eV on Mn), with Bader's analysis of the density", "program": "our DFT code", "known_error": "In our tests on over 100 crystals, our DFT code's and VASP's mean charges of an element differed by 0.01 e in the median, and by about 0.3 e at most, in perchlorates, where our DFT code's match a calculation with all the electrons."}, "notes": ["Sites are numbered by element in the order of the structure's list, and are given only where an element's atoms differ by 0.05 e or more.", "A Bader charge is not an oxidation state: in a salt it's usually smaller, and in an alloy it also counts how the atoms share the space.", "Our own script averages the atoms' charges, and gives any maximum of the density on a bond between two like atoms of a non-metal or metalloid to those atoms.", "The remaining notes are on the crystal's structure and ground state.", "In our tests on five chlorides and bromides, the gap in r²SCAN with a U was up to 1.5 eV too narrow. We have tested no fluoride, whose gap may be several eV too narrow.", "r²SCAN+U+rVV10 can choose the wrong magnetic order, or give one to a crystal that really has none."], "structure": {"cell": {"a": 7.435, "b": 7.384, "c": 5.464}, "sites": [["Mn", "4d", 0.2407, 0.0893, 0.25], ["F", "4c", 0.1488, 0.25, 0], ["F", "4d", 0.0202, 0.0236, 0.25], ["F", "4d", 0.4191, 0.2348, 0.25], ["F", "8e", 0.3137, 0.5529, 0.5268]], "relaxed_in": "r²SCAN+U+rVV10 (U = 1.7 eV on Mn)", "starting_structure": "a guess, made by putting other elements into another crystal's structure, and relaxing or resizing it with learned potentials"}, "values": {"mean_charges_e": {"Mn": 2.35, "F": -0.47}, "charges_of_unlike_sites_e": {"F1": -0.62, "F2": -0.42, "F3": -0.43, "F4": -0.44}, "mean_basin_volumes_Å3": {"Mn": 5.9, "F": 13.5}}, "ground_state": {"method": "r²SCAN+U+rVV10", "program": "our DFT code", "energy_above_hull_meV_per_atom": 58, "magnetic_order": "ferromagnetic"}, "notes_on_the_results": {"notes": ["The basins leave out 2% of the cell, where the density is under 0.001 electrons per bohr³."]}, "run_times": {"this_property": ["Our DFT code, r²SCAN+U+rVV10 single point with Bader charges (24 atoms, 128 k-points, spin-polarised): 40 s on 16 vCPUs (AMD EPYC)."]}}